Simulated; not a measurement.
{"material": "amorphous SiO₂/largely crystalline HfO₂ with an oxide layer of 75% Ga and 25% Sn", "family": "dipole layers between amorphous silica and largely crystalline hafnia", "design": {"dopant": "Ga", "codopant": "Sn", "share": 25}, "added_cations_1e14_per_cm2": {"Ga": 5.44, "Sn": 1.81}, "method": "Learned potentials made this structure. NEP89 quenched the two films, and PET-MAD relaxed them, and then, with every mass set to 25 u, melted the middle of the stack at 5000 K, held it at 3200 K for 4.5 ps, cooled it to 1400 K in 9 ps and then to 100 K, and relaxed it. r²SCAN at 500 eV (PAW, Γ point, dipole correction) then relaxed it for up to 12 steps, towards 0.12 eV/Å. Atoms tagged 0 stayed where the potentials put them, and those tagged 2 moved as one body. The undoped stacks' and crystalline oxides' values were calculated beforehand in the DFT code, with the same PAW files. A threshold shift is the vacuum step of a blank, which is the same stack with a layer of HfO₂, less this stack's.", "check_against_measurements": "This method missed its check: for six elements, differences between mean shifts were 0.32 V off, where 0.25 was allowed and predicting no change gives 0.44. That supports a large change's direction, and not its size. The other quantities are unchecked. No measured shift was compared for Ga. No measured shift was compared for Sn.", "limits": "There is no silicon channel, gate metal or fixed charge, and the layer was put at the interface by hand. The potentials have no explicit long-range electrostatics. PET-MAD's energies favour large dipoles more than r²SCAN's do, so it probably exaggerates differences between layers. The slab's free faces can set its gap. The melt's height is fixed by an assumed volume for each oxide, which the added thickness mostly repeats.", "note": "This is one small glass. Its step scatters from glass to glass by 0.6 to 1.2 V, depending on the layer, so only the mean of many is a prediction. A state's shares are as the DFT code divides it among the atoms, and another division would give other shares.", "zero_of_the_shifts": "The blank only adds HfO₂ to HfO₂, which should shift nothing, yet its vacuum step lies 0.26 ± 0.05 V from that of the stack with no layer, for an unknown cause. So the zero of these shifts is unsure by about that much, and those from the blank were mostly more negative than the measured ones.", "threshold_shift_of_all_cells_V": {"mean": 0.078, "standard_error": 0.067, "cells": 119, "mean_from_the_stack_with_no_layer": 0.344}, "r2SCAN": {"vacuum_step_hafnia_less_silica_eV": -1.563, "slab_gap_eV": 1.108, "highest_filled_state_shares": {"O": 0.93, "Si": 0.0, "Hf": 0.06, "Ga": 0.0, "Sn": 0.0}, "lowest_empty_state_shares": {"O": 0.51, "Si": 0.02, "Hf": 0.04, "Ga": 0.01, "Sn": 0.42}, "threshold_shift_V": 0.565, "largest_force_left_eV_per_angstrom": 1.364, "dopants": {"Ga": {"effective_coordination_number": 4.06, "oxygen_bond_angstrom": 1.859, "share_of_its_oxygens_on_Si": 0.28, "share_of_its_oxygens_on_Hf": 0.56}, "Sn": {"effective_coordination_number": 4.42, "oxygen_bond_angstrom": 2.022, "share_of_its_oxygens_on_Si": 0.33, "share_of_its_oxygens_on_Hf": 0.44}}, "Si_O_Si_bridges": 42, "oxygens_on_one_Si": 12, "O_O_bonds": 0}, "structure_from_the_learned_potentials": {"cell_angstrom": [10.5, 10.5, 29.0], "elements": "O O Si Si Si Si O Si O O O Si O O O O O O O O Si Si Si Si O O O O O O O Si O O O O O O Si O Si O O O Si Si Si Si O O Si Si Si O O O Si O O O O O O Si Si Si O O O O O O Hf O O O Hf O Hf O O Hf Hf O Hf O O O O Hf O Hf Hf O O O O O O O O O O O O O O O O Hf O O Hf Hf O Hf O O O O Hf Hf Hf O Hf Hf Hf Hf O O O O O O Hf O O O O Hf Hf O O Hf Ga Ga Ga O O O O O O O Sn Ga O O Sn O O Ga O O Ga", "tags": "010000111110011101010010010000100010011011011011111011111011000100110000112111222221222122211122112221212111111212222112121212211211222112112121111111111111111111111", "positions_angstrom": [[1.488, 1.186, 7.03], [3.308, 1.153, 10.104], [5.208, 3.607, 6.374], [2.001, 6.512, 8.595], [0.108, 1.765, 7.725], [2.524, 10.424, 6.804], [3.299, 4.675, 12.422], [7.504, 0.43, 12.166], [5.822, 3.878, 12.217], [3.946, 2.839, 17.926], [6.376, 0.142, 13.313], [10.142, 4.735, 8.025], [2.964, 9.984, 8.323], [8.941, 0.51, 12.906], [5.279, 9.501, 9.886], [0.804, 9.531, 14.347], [0.076, 7.246, 5.231], [6.077, 7.85, 14.614], [6.92, 10.474, 6.243], [5.331, 0.939, 15.688], [5.449, 0.636, 6.577], [6.545, 5.991, 6.516], [4.749, 5.066, 11.858], [3.738, 6.014, 6.239], [5.057, 3.62, 7.991], [6.754, 3.789, 9.822], [7.717, 6.801, 5.76], [5.443, 2.107, 5.898], [2.614, 6.814, 5.407], [1.752, 9.341, 5.873], [1.941, 7.319, 10.024], [5.653, 4.68, 9.054], [9.348, 0.839, 7.216], [1.266, 7.563, 7.599], [7.388, 7.656, 10.106], [9.539, 5.99, 7.204], [3.376, 6.123, 7.824], [9.039, 8.019, 19.509], [9.486, 4.549, 10.912], [9.103, 8.836, 6.346], [1.83, 8.333, 14.154], [0.577, 1.55, 9.315], [10.342, 3.314, 7.244], [1.558, 1.931, 11.81], [6.998, 3.232, 11.311], [9.23, 7.217, 6.16], [6.572, 0.951, 14.708], [6.646, 6.9, 13.462], [4.656, 5.229, 10.204], [9.259, 4.358, 9.304], [1.658, 1.022, 10.497], [4.172, 0.146, 9.202], [1.165, 8.328, 11.096], [8.55, 3.485, 11.714], [8.787, 5.925, 11.306], [7.796, 7.802, 12.702], [8.533, 7.488, 11.28], [7.96, 9.428, 8.44], [1.427, 9.915, 10.773], [7.696, 9.886, 10.973], [6.523, 4.466, 5.948], [3.907, 4.44, 5.812], [3.986, 0.092, 6.057], [6.929, 9.178, 9.744], [1.427, 7.761, 5.982], [8.323, 10.082, 7.014], [6.868, 1.649, 11.323], [3.224, 8.77, 14.83], [5.176, 6.732, 6.049], [1.083, 5.178, 8.635], [6.45, 5.825, 8.167], [5.37, 0.556, 8.196], [7.603, 1.527, 19.577], [7.816, 0.184, 15.48], [7.483, 4.176, 21.947], [10.395, 6.008, 17.798], [3.92, 6.887, 19.555], [9.267, 5.522, 20.102], [7.484, 7.957, 23.326], [0.488, 6.71, 21.744], [3.983, 4.182, 21.956], [5.734, 5.293, 22.23], [3.982, 7.96, 23.332], [6.076, 8.584, 17.044], [5.734, 0.049, 22.238], [0.483, 4.181, 21.956], [9.233, 1.411, 23.718], [0.795, 8.308, 17.895], [2.232, 1.416, 23.726], [3.983, 2.712, 23.35], [5.734, 1.413, 23.716], [0.315, 7.079, 19.558], [7.444, 6.889, 19.689], [2.313, 0.254, 20.176], [2.234, 9.108, 23.763], [2.233, 3.861, 23.769], [5.842, 4.26, 16.333], [2.225, 8.088, 19.95], [9.23, 3.856, 23.768], [0.486, 9.435, 21.946], [3.976, 1.463, 21.763], [5.704, 8.033, 19.618], [2.232, 6.666, 23.709], [3.959, 6.005, 15.176], [7.482, 1.458, 21.761], [5.755, 2.741, 19.779], [2.313, 2.765, 19.907], [5.703, 5.524, 20.124], [9.267, 4.171, 16.159], [5.79, 4.214, 18.326], [0.999, 0.549, 18.034], [3.971, 6.711, 21.746], [9.732, 0.113, 14.655], [0.485, 7.958, 23.331], [5.735, 9.104, 23.758], [2.233, 0.054, 22.244], [7.483, 9.431, 21.94], [2.077, 5.56, 19.927], [7.346, 10.447, 18.228], [3.982, 9.436, 21.946], [2.24, 9.539, 18.505], [0.483, 2.711, 23.35], [4.036, 1.63, 19.673], [9.234, 6.661, 23.698], [0.461, 1.653, 19.606], [9.233, 5.292, 22.23], [2.233, 5.298, 22.235], [2.344, 4.157, 18.42], [5.674, 0.268, 20.149], [5.736, 3.858, 23.769], [9.192, 2.823, 19.85], [0.012, 1.72, 15.287], [5.732, 6.664, 23.696], [0.485, 1.463, 21.763], [7.483, 2.709, 23.346], [4.026, 5.396, 18.213], [9.303, 0.393, 20.148], [9.232, 9.102, 23.756], [1.25, 4.149, 14.046], [9.159, 4.266, 18.369], [9.235, 0.048, 22.239], [1.197, 7.019, 15.056], [7.482, 6.705, 21.742], [7.426, 4.103, 15.302], [1.729, 3.694, 12.288], [2.334, 5.36, 14.963], [0.0, 7.402, 16.524], [10.034, 8.144, 11.091], [1.856, 4.3, 16.424], [0.468, 3.28, 18.225], [7.397, 5.603, 14.088], [7.181, 2.408, 14.373], [7.549, 2.968, 18.003], [5.436, 6.413, 12.458], [3.477, 1.439, 16.263], [7.726, 9.351, 16.758], [9.239, 8.649, 15.998], [1.812, 7.946, 12.561], [4.569, 7.726, 15.894], [0.514, 4.547, 11.288], [4.044, 0.163, 18.114], [0.392, 3.431, 15.608], [3.631, 8.027, 17.75], [7.436, 5.589, 18.16], [5.654, 9.622, 18.607]]}, "structure_after_r2SCAN": {"cell_angstrom": [10.5, 10.5, 29.0], "elements": "O O Si Si Si Si O Si O O O Si O O O O O O O O Si Si Si Si O O O O O O O Si O O O O O O Si O Si O O O Si Si Si Si O O Si Si Si O O O Si O O O O O O Si Si Si O O O O O O Hf O O O Hf O Hf O O Hf Hf O Hf O O O O Hf O Hf Hf O O O O O O O O O O O O O O O O Hf O O Hf Hf O Hf O O O O Hf Hf Hf O Hf Hf Hf Hf O O O O O O Hf O O O O Hf Hf O O Hf Ga Ga Ga O O O O O O O Sn Ga O O Sn O O Ga O O Ga", "tags": "010000111110011101010010010000100010011011011011111011111011000100110000112111222221222122211122112221212111111212222112121212211211222112112121111111111111111111111", "positions_angstrom": [[1.488, 1.186, 7.03], [3.284, 1.109, 10.138], [5.208, 3.607, 6.374], [2.001, 6.512, 8.595], [0.108, 1.765, 7.725], [2.524, 10.424, 6.804], [3.289, 4.539, 12.364], [7.191, 0.456, 12.078], [5.937, 4.097, 12.298], [3.266, 2.193, 17.438], [5.974, -0.045, 13.04], [10.142, 4.735, 8.025], [2.964, 9.984, 8.323], [8.534, 0.625, 12.968], [5.255, 9.47, 9.856], [0.28, 9.44, 14.153], [0.076, 7.246, 5.231], [5.594, 8.167, 14.406], [6.92, 10.474, 6.243], [4.592, 0.481, 15.347], [5.449, 0.636, 6.577], [6.545, 5.991, 6.516], [4.692, 5.109, 11.839], [3.738, 6.014, 6.239], [5.057, 3.62, 7.991], [6.766, 3.839, 9.845], [7.717, 6.801, 5.76], [5.443, 2.107, 5.898], [2.614, 6.814, 5.407], [1.752, 9.341, 5.873], [1.891, 7.314, 10.044], [5.653, 4.68, 9.054], [9.348, 0.839, 7.216], [1.266, 7.563, 7.599], [7.355, 7.676, 10.124], [9.539, 5.99, 7.204], [3.376, 6.123, 7.824], [8.599, 7.578, 19.452], [9.425, 4.583, 10.918], [9.103, 8.836, 6.346], [1.381, 8.322, 14.132], [0.556, 1.544, 9.315], [10.342, 3.314, 7.244], [1.496, 1.917, 11.78], [6.972, 3.283, 11.321], [9.23, 7.217, 6.16], [5.93, 0.71, 14.473], [6.357, 7.117, 13.417], [4.642, 5.213, 10.2], [9.226, 4.432, 9.314], [1.624, 0.99, 10.474], [4.172, 0.146, 9.202], [1.075, 8.31, 11.084], [8.543, 3.43, 11.71], [8.628, 5.879, 11.456], [7.629, 7.882, 12.7], [8.435, 7.461, 11.322], [7.96, 9.428, 8.44], [1.339, 9.894, 10.785], [7.616, 10.011, 10.888], [6.523, 4.466, 5.948], [3.907, 4.44, 5.812], [3.986, 0.092, 6.057], [6.907, 9.188, 9.699], [1.427, 7.761, 5.982], [8.323, 10.082, 7.014], [6.598, 1.748, 11.34], [2.638, 8.935, 15.065], [5.176, 6.732, 6.049], [1.083, 5.178, 8.635], [6.45, 5.825, 8.167], [5.37, 0.556, 8.196], [7.208, 1.107, 19.354], [7.237, 0.091, 15.328], [7.044, 3.637, 21.698], [9.821, 5.724, 17.53], [3.506, 6.301, 19.357], [8.856, 5.027, 19.837], [7.045, 7.418, 23.077], [0.049, 6.171, 21.496], [3.544, 3.643, 21.708], [5.295, 4.754, 21.982], [3.542, 7.421, 23.083], [5.748, 8.077, 16.952], [5.295, -0.49, 21.99], [0.044, 3.642, 21.708], [8.794, 0.872, 23.47], [0.217, 8.06, 17.817], [1.793, 0.877, 23.477], [3.544, 2.173, 23.101], [5.294, 0.874, 23.468], [-0.169, 6.626, 19.389], [7.016, 6.429, 19.487], [1.789, -0.266, 19.885], [1.794, 8.569, 23.514], [1.794, 3.322, 23.521], [5.463, 4.048, 16.093], [1.821, 7.529, 19.764], [8.791, 3.317, 23.519], [0.047, 8.896, 21.698], [3.537, 0.924, 21.514], [5.249, 7.54, 19.47], [1.793, 6.127, 23.461], [3.465, 6.079, 14.86], [7.043, 0.919, 21.512], [5.192, 2.266, 19.388], [1.883, 2.284, 19.664], [5.302, 5.03, 19.864], [8.719, 3.818, 15.804], [5.462, 3.828, 18.053], [1.159, 0.252, 17.462], [3.532, 6.172, 21.497], [9.272, 0.041, 14.629], [0.046, 7.419, 23.082], [5.296, 8.565, 23.509], [1.794, -0.485, 21.995], [7.044, 8.892, 21.691], [1.624, 5.043, 19.646], [6.921, 10.066, 18.019], [3.543, 8.896, 21.698], [1.903, 8.893, 18.332], [0.044, 2.172, 23.102], [3.573, 1.128, 19.456], [8.796, 6.122, 23.45], [0.085, 1.189, 19.324], [8.794, 4.753, 21.982], [1.794, 4.759, 21.986], [1.884, 3.687, 18.139], [5.23, -0.196, 19.935], [5.297, 3.319, 23.52], [8.857, 2.349, 19.622], [-0.109, 1.521, 15.188], [5.292, 6.125, 23.448], [0.046, 0.924, 21.515], [7.044, 2.17, 23.098], [3.612, 4.8, 18.008], [8.954, -0.063, 19.772], [8.793, 8.562, 23.507], [0.936, 4.095, 13.854], [8.748, 3.84, 18.09], [8.796, -0.491, 21.991], [0.775, 6.992, 14.988], [7.043, 6.166, 21.494], [6.889, 3.997, 14.87], [1.666, 3.683, 12.152], [1.884, 5.323, 14.853], [-0.552, 7.204, 16.383], [9.944, 8.086, 11.124], [1.314, 4.265, 16.271], [0.034, 2.799, 17.901], [6.989, 5.917, 14.31], [6.381, 2.219, 14.183], [7.158, 2.542, 17.846], [5.224, 6.534, 12.395], [2.907, 0.563, 16.297], [7.186, 9.103, 16.432], [8.796, 8.539, 15.82], [1.673, 7.941, 12.603], [4.183, 7.628, 15.706], [0.466, 4.661, 11.255], [3.706, -0.417, 17.897], [-0.04, 3.325, 15.293], [3.214, 7.486, 17.559], [7.045, 5.159, 17.94], [5.348, 9.122, 18.507]]}, "run_times": ["melt and quench of 2 cells with the learned potential PET-MAD, 64 runs (165 atoms): 4,170 to 7,216 s each on 4 vCPUs (AMD EPYC).", "r²SCAN relaxation, 128 runs (165 atoms): 129 to 1,462 s each on 16 vCPUs (AMD EPYC, Intel Xeon).", "HSE06 single point, 4 runs (165 atoms): 573 to 1,313 s each on 16 vCPUs (AMD EPYC, Intel Xeon)."]}